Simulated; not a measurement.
{"formula": "YCu2Se3", "space_group": "C2/m", "property": "band gap", "method": {"name": "HSE06, without phonons or spin–orbit coupling", "program": "dft", "known_error": "In our tests HSE06 closed several narrow gaps, of up to 0.3 eV, and an optical one of 0.75 eV. A zero can also be false where the real crystal has a lower symmetry."}, "notes": ["The calculation keeps the crystal's symmetry, so it could miss a gap that needs orbitals or charges to order, or atoms to pair."], "structure": {"cell": {"a": 20.595, "b": 3.971, "c": 6.848, "beta": 99.63}, "sites": [["Y", "4i", 0.1511, 0, 0.0038], ["Cu", "4i", 0.2091, 0, 0.4248], ["Cu", "4i", 0.4499, 0, 0.8273], ["Se", "4i", 0.0919, 0, 0.3507], ["Se", "4i", 0.2569, 0, 0.7691], ["Se", "4i", 0.4316, 0, 0.172]], "relaxed_in": "r²SCAN", "starting_structure": "a calculated one from the Alexandria database"}, "values": {"band_gap_eV": 0.0}, "ground_state": {"method": "r²SCAN", "program": "dft", "energy_above_hull_meV_per_atom": 90, "band_gap_eV": 0.0, "magnetic_order": "none"}, "run_times": {"this_property": ["HSE06 single point with band energies (12 atoms, 64 k-points, bands at 8 k-points): 56 s on 16 vCPUs (Intel Xeon).", "HSE06 single point (12 atoms, 64 k-points): 20 s on 16 vCPUs (AMD EPYC).", "Together these used 20 vCPU-minutes."]}}